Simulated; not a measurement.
{"formula": "CuMg14NiO16", "space_group": "Pmmm", "property": "altermagnetism and spin splitting", "method": {"name": "r²SCAN+U (U = 3 eV on Cu and 2.4 eV on Ni)", "program": "dft", "known_error": "Its classing of a given order agreed with a second analysis for all 137 antiferromagnets in our tests, so it is as sure as the calculated order and structure."}, "notes": ["These values belong to the calculated collinear order, which may well not be the real one, and another order would have others.", "In the calculated order, spins are opposed in all of the Cu–Cu pairs at 4.21 Å and in all of the Ni–Ni pairs at 4.21 Å. The real crystal's pattern can be another.", "The remaining notes are on the crystal's structure and ground state.", "In our tests on ten oxides and oxychlorides of divalent Cu, the gap in r²SCAN with a U missed measured ones by 0.4 eV on average, and was from 1.0 too narrow to 0.4 too wide.", "r²SCAN+U can choose the wrong magnetic order, or give one to a crystal that really has none.", "Where Cu is beyond divalent, the gap and the moments can be false: r²SCAN with a U gave both to LaCuO₃, whose films are paramagnetic metals (Wang et al., arXiv:2504.07369, 2025)."], "structure": {"cell": {"a": 4.205, "b": 8.348, "c": 8.471}, "sites": [["Cu", "1a", 0, 0, 0], ["Mg", "1e", 0, 0.5, 0], ["Mg", "1g", 0, 0.5, 0.5], ["Mg", "2o", 0.5, 0.2469, 0], ["Mg", "2p", 0.5, 0.2486, 0.5], ["Mg", "2s", 0.5, 0, 0.2517], ["Mg", "2t", 0.5, 0.5, 0.25], ["Mg", "4u", 0, 0.2471, 0.252], ["Ni", "1c", 0, 0, 0.5], ["O", "1b", 0.5, 0, 0], ["O", "1d", 0.5, 0, 0.5], ["O", "1f", 0.5, 0.5, 0], ["O", "1h", 0.5, 0.5, 0.5], ["O", "2m", 0, 0.2435, 0], ["O", "2n", 0, 0.2535, 0.5], ["O", "2q", 0, 0, 0.2589], ["O", "2r", 0, 0.5, 0.2474], ["O", "4v", 0.5, 0.2496, 0.2495]], "relaxed_in": "r²SCAN+U (U = 3 eV on Cu and 2.4 eV on Ni)", "starting_structure": "a calculated one from the Materials Project"}, "values": {"is_altermagnet": false, "largest_spin_moment_within_a_sphere_μB": 1.65}, "ground_state": {"method": "r²SCAN+U", "program": "dft", "energy_above_hull_meV_per_atom": 12, "magnetic_order": "antiferromagnetic"}, "notes_on_the_results": {"notes": ["It isn't an altermagnet, since a translation takes one spin's atoms to the other's, which makes the two spins' bands the same at every k-point. None of the orders that were searched is one."]}}